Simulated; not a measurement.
{"formula": "C6H6Cl2FeN2S2", "space_group": "C2/c", "property": "orbital make-up of the electronic states", "method": {"name": "r²SCAN+rVV10, with Löwdin's projections of the states", "program": "our DFT code", "known_error": "In our tests on 61 crystals, our DFT code and VASP agreed within 0.05 eV on a centre and 1 point on a share nine times in ten, but another choice of orbitals often changes a share by 10 to 60% of itself, and typically moves a centre by 0.1 eV, or by 0.3 for an early metal's d and 0.7 for a metal's p."}, "notes": ["Our DFT code projects the states on free atoms' orbitals, made orthogonal by Löwdin's method, and our own script averages over energy, so counts and shares are approximate.", "A shell's centre is the mean energy of the middle 80% of its filled states, over all its element's atoms, and its marks are the means around their 10% and 90% points. Its count includes its share of the bonds, so a formally empty shell has one too.", "Energies are from the valence-band top, and states are counted down to −12 eV. A shell may have gaps between its marks, so its centre is a mean and needn't be a level. Weight in a distant band can pull a mark far out, and the centre too.", "The shares of the highest filled and the lowest empty state are means over any states that are degenerate with them. Those within 0.3 eV can differ, since a flatter band nearby can outweigh that state.", "The rest of the states lies in shells that aren't named, such as most elements' outer s, or in no orbital, as between the atoms. Most metals' empty p shells aren't projected on, so their neighbours' counts and shares take in part of that weight.", "The remaining notes are on the crystal's structure and ground state.", "Without a U, the gap in r²SCAN+rVV10 of a compound with moments on an open d shell can be several times too narrow.", "r²SCAN+rVV10 can choose the wrong magnetic order, or give one to a crystal that really has none."], "caution": "Some of these results are doubtful; see the notes after them.", "values": {"filled_shells": {"Fe 3d": {"electrons_per_atom": 6.2, "centre_eV": -3.28, "lower_mark_eV": -5.4, "upper_mark_eV": -0.3}, "C 2p": {"electrons_per_atom": 2.8, "centre_eV": -6.76, "lower_mark_eV": -11.3, "upper_mark_eV": -2.6}, "N 2p": {"electrons_per_atom": 3.5, "centre_eV": -6.33, "lower_mark_eV": -11.0, "upper_mark_eV": -3.3}, "H 1s": {"electrons_per_atom": 0.7, "centre_eV": -8.5, "lower_mark_eV": -11.5, "upper_mark_eV": -6.0}, "S 3p": {"electrons_per_atom": 3.7, "centre_eV": -5.47, "lower_mark_eV": -9.7, "upper_mark_eV": -3.0}, "Cl 3p": {"electrons_per_atom": 5.6, "centre_eV": -3.79, "lower_mark_eV": -5.4, "upper_mark_eV": -2.5}}, "shares_within_0.3_eV_of_the_valence_band_top_percent": {"Fe 3d": 87, "C 2p": 6, "Cl 3p": 3, "S 3p": 2, "the rest": 1}, "shares_within_0.3_eV_of_the_conduction_band_bottom_percent": {"Fe 3d": 91, "Cl 3p": 3, "C 2p": 2, "S 3p": 1, "N 2p": 1, "the rest": 3}, "shares_of_the_highest_filled_state_percent": {"Fe 3d": 87, "C 2p": 5, "Cl 3p": 4, "S 3p": 2, "N 2p": 1, "the rest": 1}, "shares_of_the_lowest_empty_state_percent": {"Fe 3d": 90, "Cl 3p": 3, "N 2p": 1, "S 3p": 1, "C 2p": 1, "the rest": 4}}, "structure": {"cell": {"a": 17.632, "b": 3.615, "c": 14.731, "beta": 95.48}, "sites": [["Fe", "4e", 0, 0.0394, 0.25], ["C", "8f", 0.0854, 0.1281, 0.0789], ["C", "8f", 0.1652, 0.0657, 0.6942], ["C", "8f", 0.2143, 0.0572, 0.6283], ["N", "8f", 0.092, 0.0394, 0.1659], ["H", "8f", 0.0331, 0.2259, 0.0428], ["H", "8f", 0.1788, 0.1486, 0.7643], ["H", "8f", 0.2257, 0.376, 0.3662], ["S", "8f", 0.1674, 0.0855, 0.0275], ["Cl", "8f", 0.064, 0.4632, 0.8468]], "relaxed_in": "r²SCAN+rVV10", "starting_structure": "a measured one from the Crystallography Open Database"}, "ground_state": {"method": "r²SCAN+rVV10", "program": "our DFT code", "energy_above_hull_meV_per_atom": 281, "magnetic_order": "antiferromagnetic"}, "notes_on_the_results": {"notes": ["What a shell has below the lowest energy that is counted, as in the 2s bands of N, O and F, is left out, so its count can be short. That limit may run through a band here, so the marks and centres of C 2p, N 2p and H 1s may depend on it.", "The remaining notes are on the crystal's structure and ground state.", "Its volume ends 5% smaller than in the measured structure from which it began. The calculation leaves out thermal and zero-point expansion."]}, "run_times": {"this_property": ["Our DFT code, r²SCAN+rVV10 single point with density of states (76 atoms, 36 k-points, 224-point k-mesh for the density of states, spin-polarised): 11 min on 16 vCPUs (AMD EPYC)."]}}